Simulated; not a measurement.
{"formula": "Na4CuTeO6", "space_group": "C2/c", "property": "refractive index and optical absorption", "method": {"name": "r²SCAN by independent particles, moved to HSE06's gap, without excitons, local fields, phonons or spin–orbit coupling", "program": "dft", "known_error": "We have no test on magnets, and in our tests on 54 other crystals with direct gaps over 1.2 eV, it missed the refractive index measured below the gap by 3% on average."}, "notes": ["In a magnet one shift for all transitions is crude, and those within an ion's own shell, which colour many such crystals, are missing. If p, d or f levels of Te form a band edge, spin–orbit coupling mixes them, which can brighten a weak or forbidden transition, though not one that parity forbids, and can shrink the spread between polarisations.", "The onsets share the error of HSE06's gap. In our tests on nine magnetic oxides of copper, HSE06's gap was always wider than the measured one, by 1.4 eV on average.", "Coordinates of k are in the reciprocal axes of the conventional cell.", "The remaining notes are on the crystal's structure and ground state.", "r²SCAN can choose the wrong magnetic order, or give one to a crystal that really has none."], "caution": "The crystal's structure or ground state is in some doubt; see the notes after the results.", "values": {"refractive_index_at_long_wavelengths": 1.77, "electronic_permittivity": 3.13, "refractive_index_at_589_nm": 1.81, "refractive_index_at_589_nm_by_polarisation": {"at 14° from a": 1.75, "along b": 1.79, "at 29° from c": 1.88}, "birefringence_at_long_wavelengths": 0.11, "birefringence_at_589_nm": 0.132, "abbe_number": 28, "onset_of_direct_absorption_at_1_per_μm_eV": 3.92, "onset_above_band_gap_eV": 0.2, "onset_of_direct_absorption_at_10_per_μm_eV": 4.2, "direct_absorption_at_589_nm_per_μm": 0, "efficiency_of_an_ideal_solar_cell_0.5_μm_thick_by_direct_absorption_percent": 0.1}, "structure": {"cell": {"a": 5.649, "b": 9.914, "c": 10.456, "beta": 104.81}, "sites": [["Na", "4e", 0, 0.2233, 0.25], ["Na", "4e", 0, 0.5633, 0.25], ["Na", "8f", 0.2432, 0.413, 0.5009], ["Cu", "4c", 0.25, 0.25, 0], ["Te", "4e", 0, 0.8944, 0.25], ["O", "8f", 0.0736, 0.2467, 0.6296], ["O", "8f", 0.1077, 0.029, 0.1501], ["O", "8f", 0.1713, 0.3794, 0.1261]], "relaxed_in": "r²SCAN", "starting_structure": "a calculated one from the Open Quantum Materials Database"}, "ground_state": {"method": "r²SCAN", "program": "dft", "energy_above_hull_meV_per_atom": 0, "magnetic_order": "ferromagnetic", "kind_of_order_is_decided_in_this_method": false}, "notes_on_the_results": {"notes": ["Every transition is moved up by 1.57 eV, which makes the least direct gap 3.77 eV, as in HSE06. The band gap in HSE06 is 3.72 eV, and without phonons nothing is absorbed between the two.", "The transition across r²SCAN's least direct gap, at a point near k = (0.59, 0.05, −0.6), is forbidden or nearly so: its Kane energy 2|p|²/m is under 0.01 eV. The first transition at that point whose mean Kane energy is 1 eV or more lies 2.93 eV higher.", "Some polarisation reaches 1 per μm at 3.83 eV, and at 4.14 eV all of them do, a spread of 0.31 eV. The first polarisation lies at 30° from c and the last at 16° from a, 89° apart.", "Up to 11 eV, the mean ε₂, smoothed by 0.1 eV, has peaks of 0.72 at 4.3 eV, 1.4 at 4.8 eV, 2.2 at 6.8 eV and 2.9 at 9.8 eV.", "The remaining notes are on the crystal's structure and ground state.", "The magnetic order is undecided, since the lowest states are too close to rank with confidence.", "The gap depends on the order: in r²SCAN and on the same k-points, another state, with opposed spins and no net moment, has a gap that is 0.13 eV wider.", "Without a U, the gap in r²SCAN of a compound with moments on an open d shell can be several times too narrow."]}, "run_times": {"this_property": ["HSE06 single point with band energies (24 atoms, 30 k-points, bands at 7 k-points, spin-polarised): 52 s on 16 vCPUs (AMD EPYC).", "r²SCAN single point with independent-particle optics (24 atoms, 144 k-points, 173 bands, k·p interpolation between the k-points, spin-polarised): 93 s on 16 vCPUs (Intel Xeon).", "r²SCAN single point with independent-particle optics (24 atoms, 144 k-points, 1 k-point for the optics, 33 empty bands, spin-polarised): 69 s on 16 vCPUs (Intel Xeon).", "Together these used 57 vCPU-minutes."]}}